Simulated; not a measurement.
{"title": "H₂O breaking the Si–S back bond of (*O)₂(*S)SiF, on α-cristobalite SiO₂(101) with 4.9 single silanols per nm²", "sort": "cleavage of a back bond", "process": "chemical etching, by neutral molecules or atoms in a vacuum, with no ions, light or solvent", "equation": "(*O)₂(*S)SiF + H₂O(g) → (*O)₂SiF(OH) + *SH", "notation": "A star marks an atom that is bound to the rest of the solid, a dot a dangling bond, and (g) one molecule or atom in the gas.", "surface": "α-cristobalite SiO₂(101) with 4.9 single silanols per nm². S took the place of one of the O atoms that bind the reacting atom to the solid. On the reacting Si atom, F took the place of OH.", "molecules": ["H₂O, water"], "series": [{"series": "A molecule breaks one of a surface atom's bonds (the proton's relay: none; the surface: α-cristobalite SiO₂(101) with 4.9 single silanols per nm²; the site: 1; the bond: to *S (a back bond); the atom's end groups: F; the atom's bonds to the solid: 3; the atom's replaced neighbours: 1 S)", "what_changes": "the etchant", "here": "H₂O"}, {"series": "A molecule breaks one of a surface atom's bonds (the etchant: H₂O; the proton's relay: none; the surface: α-cristobalite SiO₂(101) with 4.9 single silanols per nm²; the site: 1; the atom's end groups: F; the atom's bonds to the solid: 3; the atom's replaced neighbours: 1 S; the kind of bond: one to the solid)", "what_changes": "the bond", "here": "to *S (a back bond)"}, {"series": "A molecule breaks one of a surface atom's bonds (the etchant: H₂O; the proton's relay: none; the surface: α-cristobalite SiO₂(101) with 4.9 single silanols per nm²; the site: 1; the atom's end groups: F; the atom's bonds to the solid: 3; the kind of bond: one to the solid)", "what_changes": "the atom's replaced neighbours, and where an atom has unlike bonds the one that breaks", "here": "1 S, bond to *S (a back bond)"}], "method": {"slab": "The slab was cut from the bulk crystal, with two sheets of tetrahedra. Its lowest layers are held at the bulk's places, and their cut bonds are capped with H. Its top was annealed with the learned potential PET-MAD-S 1.6, and r²SCAN+rVV10 then chose among several forms. For this record DFT relaxed all but the 40 held atoms of the slab's 111 (Si₃₂H₁₅SO₆₂F), in a periodic cell of 12.86 by 12.86 Å at 99° (1.63 nm²) that is 22.5 Å high. The cell's sides and the held atoms' places were set beforehand, with our DFT code, another plane-wave PAW code.", "dft": "Plane-wave PAW DFT in VASP 6.6.1, with a cutoff of 500 eV, the Γ point alone, Gaussian smearing of 0.01 eV and a dipole correction. Each gas is one molecule in a box, at the same cutoff. The PAW datasets are VASP's F_GW_new, H_GW, O_GW_new, S_h and Si, whose projectors are applied in real space on slabs. Structures were converged on r²SCAN+rVV10's own forces, to 0.03 eV/Å unless a doubt says otherwise, by our optimiser, in which a learned potential only chooses the next point. Each energy is then a single point from a fresh start, with its total moment held at a whole number. Where a closed shell on a slab had orbitals that polarise easily, or a narrow gap, a start with opposed moments was tried too, and a triplet if that won, if the gap was narrow or, in r²SCAN+rVV10, if one atom had filled and empty levels close together. A molecule with a small gap was tried at other total moments. Other methods began from r²SCAN+rVV10's moments, and on a slab kept an open shell's total. The lowest state is given, and that search can miss a lower one. The values in HSE06-D3(BJ), rev-vdW-DF2 and RPBE are such single points on r²SCAN+rVV10's structures, and not those methods' own minima or saddles. RPBE has no dispersion term, so can put a state that dispersion binds, as it does a large adsorbed molecule, far too high. Short launches in RPBE start each run, seed its spins, and print the charges of r²SCAN+rVV10's orbitals, which they then hold still. Their energies and forces, of which VASP can warn, aren't used. HSE06's exact exchange is on VASP's coarser grid (PRECFOCK = Fast), which by an estimate puts about 1% of such cases off by 0.02 to 0.05 eV, or over 10% of a small value.", "search": "Paths were searched with the potential PET-MAD (PET-MAD-S 1.6, learned from r²SCAN without spin), with D3(BJ) added. From 1 choice of reacting atoms it relaxed 181 poses with the bonds half made, tried to climb from 10 of them to saddles, and drove the bonds from 16 other starts, and found 26 paths, repeats included. 8 of the lowest paths were then tried in DFT. The record gives one that runs downhill from the gas if there is one, and otherwise the lowest, preferring those without side reactions. Each saddle has a negative curvature in DFT, and was followed down on both sides. A lower path, or another reaction altogether, may exist. Any barrier between the gas and the path's start wasn't searched for in DFT. Beside those counts, a second search from 25 new starts, with another learned potential, offered DFT two further paths. The lowest product was also sought by a second search, from new starts.", "clusters": "A value “on a cluster” is the slab's in HSE06-D3(BJ), plus the named method's less HSE06-D3(BJ)'s on H7FO3SSi2, which is cut from each structure around the reacting atoms, with H on its 5 cut bonds. A gas is its own cluster. Those runs are PySCF's, all-electron and scalar-relativistic (X2C), with density fitting and no counterpoise correction. The functionals are in x2c-TZVPPall with added diffuse functions, and the VV10 and rVV10 terms are evaluated on densities that were converged without them. CCSD(T) is on restricted Hartree–Fock orbitals in x2c-TZVPPall, with a frozen core, and without the empty natural orbitals that MP2 and HSE06 hardly fill. MP2 adds those orbitals and the step to x2c-QZVPPall with diffuse functions, without extrapolating. Whatever the cluster leaves out, such as most of a molecule's binding by dispersion, stays the hybrid's. As a test of the cut, the change from r²SCAN+rVV10 to HSE06-D3(BJ) in the barrier differs by 0.05 eV between cluster and slab, or 3% of that value. In six steps of deposition, ωB97M-V's values on a cluster lay a mean 0.07 eV (6%) from its values on the whole slab in our DFT code, mostly binding more, and 0.19 eV (25%) for one adsorption.", "zero_point_terms": "They are harmonic, from the vibrations of 9 atoms at and around the reacting bonds, with all the others held. DFT's are from central differences of 0.03 Å, which soften the turning of an X–H, so that a free H₂'s or HF's reads up to about 200i cm⁻¹. "}, "known_errors": ["Where 17 saddles from the same search were set against experiments, mostly for small molecules on silicon and metals, r²SCAN+rVV10's energy from the gas was off by 0.38 eV on average (70% of their mean size), and too low in 16. Against seven measured activation energies of eliminations from silanes, halodisilanes and germanes in the gas, r²SCAN+rVV10 with zero-point terms was off by 0.18 eV on average (8%), and missed our mark on the changes between like reactions (0.28 eV off, or about 100% of their mean size). On those molecules ωB97M-V (7%) and CCSD(T) (5%) met our marks. The highest step of one atom's removal didn't predict the measured activation energies of eight whole etches of Si and SiO₂, and missed our mark. Three of those, all by halogens or their atoms, had a stage for which no path to a stable product was found, and the other five were off by 0.8 eV on average (about 80%). These checks, and any counts of repeated searches, are from calculations in our DFT code, another code. The quickest 26 of 28 steps that were searched afresh in both codes had the same sort of outcome, though in one a search found only a part of the path. Their r²SCAN+rVV10 barriers and other energies differed by a mean 0.018 eV (under 2%), and by at most 0.05 eV but for two reaction energies (0.13 and 0.28 eV), whose searches probably found different products. The other 2 weren't compared.", "In a random 44 steps with a whole barrier, a harder search from another seed moved that by a mean 0.04 eV (3%), and lowered no highest saddle by over 0.05 eV, but in two it found only a barrier 0.3 or 0.5 eV (5 or 48%) higher. Of eight with a partial or stray path, it lowered one by 1.05 eV (75% of those barriers' mean). Of 11 with no barrier, it gave a saddle in one. ", "Energies are electronic ones, extrapolated to no smearing, with no zero-point, thermal or entropy terms and no spin–orbit coupling. They hold for this slab and coverage, and the slab's size wasn't varied for this case."], "reacting_bonds": {"mechanism_searched": "The reacting Si atom gains OH, and the S atom from which it parts gains H.", "site_and_mechanism": "directly", "bonds_to_form": ["Si81–O112", "S85–H113"], "bonds_to_break": ["O112–H113", "Si81–S85"]}, "outcome": "One saddle was found on the path.", "values": [{"quantity": "barrier", "definition": "The energy of the saddle less that of the adsorbed complex. The path itself starts 0.03 eV above the latter, and no barrier between those two was calculated.", "eV": {"r²SCAN+rVV10": 1.6, "CCSD(T) on a cluster": 1.92, "HSE06-D3(BJ)": 1.75, "rev-vdW-DF2": 1.6, "RPBE": 1.96, "ωB97M-V on a cluster": 1.83}, "agreement": "The slab's 3 methods with dispersion span 0.15 eV, or 9% of r²SCAN+rVV10's value.", "zero_point_term_to_add_eV": {"r²SCAN+rVV10": -0.14}}, {"quantity": "saddle's energy from the gas", "definition": "The energy of the saddle less that of the reactants apart. It's negative where the saddle lies below the gas's level.", "eV": {"r²SCAN+rVV10": 0.97, "CCSD(T) on a cluster": 1.34, "HSE06-D3(BJ)": 1.15, "rev-vdW-DF2": 1.02, "RPBE": 1.67, "ωB97M-V on a cluster": 1.23}, "agreement": "The slab's 3 methods with dispersion agree on the sign, and span 0.18 eV, or 19% of r²SCAN+rVV10's value. RPBE, without dispersion, has the same sign as r²SCAN+rVV10.", "zero_point_term_to_add_eV": {"r²SCAN+rVV10": -0.04}}, {"quantity": "reverse barrier", "definition": "The energy of the saddle less that of the path's end.", "eV": {"r²SCAN+rVV10": 0.7, "CCSD(T) on a cluster": 0.99, "HSE06-D3(BJ)": 0.75, "rev-vdW-DF2": 0.58, "RPBE": 0.6, "ωB97M-V on a cluster": 0.93}, "agreement": "The slab's 3 methods with dispersion span 0.17 eV, or 24% of r²SCAN+rVV10's value.", "zero_point_term_to_add_eV": {"r²SCAN+rVV10": -0.07}}, {"quantity": "adsorption energy", "definition": "The energy of the adsorbed complex less that of the reactants apart. It's negative where the gas binds, before it reacts. Only places near the reacting sites were searched.", "eV": {"r²SCAN+rVV10": -0.63, "CCSD(T) on a cluster": -0.58, "HSE06-D3(BJ)": -0.59, "rev-vdW-DF2": -0.58, "RPBE": -0.3, "ωB97M-V on a cluster": -0.59}, "agreement": "The slab's 3 methods with dispersion agree on the sign, and span 0.05 eV, or 8% of r²SCAN+rVV10's value. RPBE, without dispersion, has the same sign as r²SCAN+rVV10.", "zero_point_term_to_add_eV": {"r²SCAN+rVV10": 0.11}}, {"quantity": "reaction energy", "definition": "The energy of the path's end less that of the reactants apart. It's negative where the step releases energy. The product is the minimum in which this path ends, and may not be the lowest.", "eV": {"r²SCAN+rVV10": 0.27, "CCSD(T) on a cluster": 0.36, "HSE06-D3(BJ)": 0.4, "rev-vdW-DF2": 0.45, "RPBE": 1.07, "ωB97M-V on a cluster": 0.31}, "agreement": "The slab's 3 methods with dispersion agree on the sign, and span 0.18 eV, or 67% of r²SCAN+rVV10's value. RPBE, without dispersion, has the same sign as r²SCAN+rVV10.", "zero_point_term_to_add_eV": {"r²SCAN+rVV10": 0.03}}, {"quantity": "reaction energy to the lowest product found", "definition": "The same equation's energy, to the lowest product of a separate search over sites and conformers, which a learned potential proposed and DFT relaxed. No path to that product was calculated. This case's series take this value. Its route or site: directly. In it Si81 is bonded to O112, F111, O57 and O78; S85 is bonded to H113 and Si61; O112 is bonded to H114 and Si81; H113 is bonded to S85.", "eV": {"r²SCAN+rVV10": 0.06, "HSE06-D3(BJ)": 0.21, "rev-vdW-DF2": 0.27, "RPBE": 0.94}, "agreement": "The slab's 3 methods with dispersion agree on the sign, and span 0.21 eV. RPBE, without dispersion, has the same sign as r²SCAN+rVV10."}], "rate_constants": {"about": "log₁₀ of rates in s⁻¹ over one saddle at one site, by harmonic transition-state theory. Each takes its method's energies, and r²SCAN+rVV10's quantum vibrations of the atoms that the zero-point terms cover, with those under 50 cm⁻¹ raised to that. The spread is that of the methods with dispersion. It isn't the whole error, since tunnelling, other paths, anharmonic motion and the other atoms' entropy are left out. None is given where a barrier is too low for the theory, or from a molecule that the method binds by under 3kT. They haven't been checked against measurements, and aren't rates of growth or etching.", "tables": [{"of": "From the gas over the saddle. It's for a free site and an ideal gas at 1 Torr, and holds while adsorbed molecules mostly desorb again. None is given where they would mostly fill the site.", "rates": [{"celsius": 25, "log10_per_second": {"r²SCAN+rVV10": -13.5, "CCSD(T) on a cluster": -19.7, "HSE06-D3(BJ)": -16.5, "rev-vdW-DF2": -14.3, "RPBE": -25.2, "ωB97M-V on a cluster": -17.9}, "spread_in_decades": 6.2}, {"celsius": 250, "log10_per_second": {"r²SCAN+rVV10": -6.9, "CCSD(T) on a cluster": -10.5, "HSE06-D3(BJ)": -8.6, "rev-vdW-DF2": -7.4, "RPBE": -13.6, "ωB97M-V on a cluster": -9.4}, "spread_in_decades": 3.6}, {"celsius": 600, "log10_per_second": {"r²SCAN+rVV10": -3.2, "CCSD(T) on a cluster": -5.4, "HSE06-D3(BJ)": -4.3, "rev-vdW-DF2": -3.5, "RPBE": -7.3, "ωB97M-V on a cluster": -4.7}, "spread_in_decades": 2.2}]}, {"of": "From the adsorbed complex over the saddle. The molecule can desorb instead, so this doesn't rank gases by how readily they react.", "rates": [{"celsius": 25, "log10_per_second": {"r²SCAN+rVV10": -12.4, "CCSD(T) on a cluster": -17.8, "HSE06-D3(BJ)": -14.8, "rev-vdW-DF2": -12.4, "RPBE": -18.5, "ωB97M-V on a cluster": -16.2}, "spread_in_decades": 5.4}, {"celsius": 250, "log10_per_second": {"r²SCAN+rVV10": -1.8, "CCSD(T) on a cluster": -4.9, "HSE06-D3(BJ)": -3.2, "rev-vdW-DF2": -1.8, "RPBE": -5.3, "ωB97M-V on a cluster": -4.0}, "spread_in_decades": 3.1}, {"celsius": 600, "log10_per_second": {"r²SCAN+rVV10": 3.8, "CCSD(T) on a cluster": 1.9, "HSE06-D3(BJ)": 2.9, "rev-vdW-DF2": 3.8, "RPBE": null, "ωB97M-V on a cluster": 2.5}, "spread_in_decades": 1.9}]}, {"of": "Backwards from the path's end over the saddle.", "rates": [{"celsius": 25, "log10_per_second": {"r²SCAN+rVV10": 1.8, "CCSD(T) on a cluster": -3.1, "HSE06-D3(BJ)": 1.0, "rev-vdW-DF2": 3.8, "RPBE": 3.4, "ωB97M-V on a cluster": -2.1}, "spread_in_decades": 6.9}, {"celsius": 250, "log10_per_second": {"r²SCAN+rVV10": 6.3, "CCSD(T) on a cluster": 3.6, "HSE06-D3(BJ)": 5.9, "rev-vdW-DF2": 7.5, "RPBE": 7.3, "ωB97M-V on a cluster": 4.1}, "spread_in_decades": 3.9}, {"celsius": 600, "log10_per_second": {"r²SCAN+rVV10": 8.8, "CCSD(T) on a cluster": 7.1, "HSE06-D3(BJ)": 8.5, "rev-vdW-DF2": 9.5, "RPBE": 9.3, "ωB97M-V on a cluster": 7.5}, "spread_in_decades": 2.4}]}]}, "states": {"about": "All of these are r²SCAN+rVV10's, unless a key names another method. An atom's number is its place in the cell, and a bonded neighbour is any atom within about 1.3 times the sum of the covalent radii, which at a saddle can be a mere contact. Energies count from the surface before the step, with any arriving gas far away. An imaginary wavenumber is from DFT's curvature along a direction that the optimiser's model gave, so its size is roughly a lower limit. Stiff vibrations are the harmonic ones above 1300 cm⁻¹, of the atoms around the reacting bonds alone. A slab's gap and edges are those of the whole thin slab at its k-points, surface states and underside included, so they aren't the material's own. Where a molecule has no bound empty level, its LUMO is a state of its box. The dipole is the whole cell's, and is positive where its positive end is on top. Bader's charges are from VASP's smooth valence density, in basins that critic2 found, and in tests lay up to 0.23 e from those of our DFT code (about 6% of Si's, and 10% of H's). ", "in_order": [{"state": "the surface before the step", "is": "a minimum", "lengths_Å": {"Si81–S85": 2.09}, "bonded_neighbours_Å": {"Si81": "F111 1.59, O78 1.61, O57 1.61, S85 2.09", "S85": "Si81 2.09, Si61 2.13"}, "bader_charges_e": {"Si81": 3.13, "S85": -1.35}, "gap_eV": {"r²SCAN+rVV10": 5.67, "HSE06-D3(BJ)": 6.44}, "band_edges_from_the_vacuum_eV": {"r²SCAN+rVV10": {"highest_filled": -7.26, "lowest_empty": -1.59}, "HSE06-D3(BJ)": {"highest_filled": -7.87, "lowest_empty": -1.43}}, "dipole_e_Å": -0.14, "angles_deg": {"Si81–S85–Si61": 108}}, {"state": "the arriving gas", "is": "a molecule of H₂O", "lengths_Å": {"O112–H113": 0.96}, "stiff_vibrations_per_cm": [1629, 3778, 3882], "bonded_neighbours_Å": {"O112": "H113 0.96, H114 0.96", "H113": "O112 0.96"}, "bader_charges_e": {"O112": -1.25, "H113": 0.62}, "homo_lumo_gap_eV": {"r²SCAN+rVV10": 7.19, "HSE06-D3(BJ)": 7.95}}, {"state": "the adsorbed complex", "is": "a minimum off the path, the lowest that was found with the gas whole, which may lie at another site", "energy_eV": -0.63, "lengths_Å": {"O112–H113": 0.96, "O112–H108": 1.64, "H114–O98": 1.85}, "stiff_vibrations_per_cm": [1621, 3574, 3838], "bonded_neighbours_Å": {"O98": "H102 0.96, Si74 1.64", "H108": "O105 1.00", "O112": "H113 0.96, H114 0.97", "H113": "O112 0.96", "H114": "O112 0.97"}, "bader_charges_e": {"O98": -1.47, "H108": 0.71, "O112": -1.31, "H113": 0.66, "H114": 0.67, "sum over the atoms from the gas": 0.03}, "gap_eV": {"r²SCAN+rVV10": 5.68, "HSE06-D3(BJ)": 6.42}, "dipole_e_Å": -0.11}, {"state": "the path's start", "is": "a minimum", "energy_eV": -0.59, "lengths_Å": {"Si81–O112": 4.13, "S85–H113": 3.6, "O112–H113": 0.96, "Si81–S85": 2.09}}, {"state": "the saddle", "is": "a saddle", "energy_eV": 0.97, "lengths_Å": {"Si81–O112": 1.76, "S85–H113": 1.54, "O112–H113": 1.31, "Si81–S85": 2.43}, "angles_deg": {"H113–O112–Si81": 92, "S85–Si81–O112": 73, "O112–H113–S85": 126, "Si81–S85–H113": 64}, "imaginary_wavenumber_per_cm": 958, "stiff_vibrations_per_cm": [1612, 3658], "bonded_neighbours_Å": {"Si81": "O57 1.62, O78 1.65, O112 1.76, F111 1.65, S85 2.43", "S85": "H113 1.54, Si61 2.12, Si81 2.43", "O112": "H114 0.97, Si81 1.76", "H113": "S85 1.54"}, "bader_charges_e": {"Si81": 3.17, "S85": -1.1, "O112": -1.39, "H113": 0.42, "sum over the atoms from the gas": -0.28}, "gap_eV": {"r²SCAN+rVV10": 5.97, "HSE06-D3(BJ)": 6.8}, "dipole_e_Å": -0.1}, {"state": "the path's end", "is": "a minimum", "energy_eV": 0.27, "lengths_Å": {"Si81–O112": 1.64, "S85–H113": 1.34, "O112–H113": 2.47, "Si81–S85": 2.89}, "stiff_vibrations_per_cm": [2696, 3795], "bonded_neighbours_Å": {"Si81": "O57 1.61, O78 1.62, O112 1.64, F111 1.63", "S85": "H113 1.34, Si61 2.11", "O112": "H114 0.96, Si81 1.64", "H113": "S85 1.34"}, "bader_charges_e": {"Si81": 3.23, "S85": -0.61, "O112": -1.43, "H113": -0.01, "sum over the atoms from the gas": -0.81}, "gap_eV": {"r²SCAN+rVV10": 5.54, "HSE06-D3(BJ)": 6.22}, "dipole_e_Å": 0.09}]}, "structures": {"about": "Positions in Å of the reacting groups and the atoms that hold them, with the vacuum along +z. The minima and saddles are r²SCAN+rVV10's. The slab is periodic in its plane, so two bonded atoms may be printed a cell apart.", "the path's start": "O57 5.29 11.10 11.66; Si61 7.52 14.14 11.83; O78 3.66 13.03 12.41; Si81 4.94 12.15 12.83; S85 6.50 13.35 13.52; F111 4.52 11.33 14.14; O112 6.30 9.29 15.48; H113 6.16 10.23 15.29; H114 7.21 9.10 15.19", "the saddle": "O57 5.31 11.08 11.68; Si61 7.47 14.24 11.82; O78 3.62 12.87 12.51; Si81 4.80 11.84 13.01; S85 6.15 13.82 13.43; F111 3.77 10.78 13.74; O112 5.97 11.43 14.28; H113 6.66 12.51 14.06; H114 6.29 10.51 14.28", "the path's end": "O57 5.39 11.13 11.78; Si61 7.58 14.35 11.75; O78 3.58 12.81 12.57; Si81 4.59 11.65 13.08; S85 6.33 13.94 13.40; F111 3.66 10.38 13.48; O112 5.29 11.80 14.55; H113 7.26 13.18 14.00; H114 5.07 11.07 15.14"}, "run_times": ["relaxations with the learned potential PET-MAD and D3(BJ) (111 atoms): 44 s on 8 vCPUs (Intel Xeon).", "search for the step's paths with the learned potential PET-MAD and D3(BJ) (114 atoms): 2,525 s on 16 vCPUs (AMD EPYC).", "starts for a second search with the learned potential PET-MAD and D3(BJ) (114 atoms): 283 s on 8 vCPUs (AMD EPYC).", "searches for saddles and their ends with a learned potential, and not DFT (114 atoms): 54 s on one shared H100.", "single points on a second search's paths with the learned potential PET-MAD and D3(BJ) (114 atoms): 112 s on 4 vCPUs (AMD EPYC).", "search for the lowest product with the learned potential PET-MAD and D3(BJ) (114 atoms): 572 s on 16 vCPUs (AMD EPYC).", "first guesses at the step's saddles with the learned potential PET-MAD and D3(BJ) (114 atoms): 272 s on 16 vCPUs (AMD EPYC).", "relaxations with a learned potential, and not DFT (114 atoms): 68 s on one shared H100.", "checks of the proposed structures with the learned potential PET-MAD and D3(BJ) (114 atoms): 25 s on 8 vCPUs (AMD EPYC).", "single points of a molecule or a capped cluster in HSE06-D3(BJ), ωB97M-V, r²SCAN+rVV10, in a triple-zeta basis, in PySCF, 5 runs (3 to 14 atoms): 12 to 98 s each on 8 vCPUs (AMD EPYC, Intel Xeon).", "CCSD(T) of a molecule or a capped cluster in a triple-zeta basis, with MP2 in a quadruple-zeta one, in PySCF, 2 runs (3 to 11 atoms): 6 to 102 s each on 8 vCPUs (AMD EPYC).", "CCSD(T) of a molecule or a capped cluster in a triple-zeta basis, with MP2 in a quadruple-zeta one, in PySCF, 3 runs (14 atoms): 220 to 236 s each on 16 vCPUs (AMD EPYC, Intel Xeon)."]}